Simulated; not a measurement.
{"film": "amorphous In–Ga–Zn oxide (In:Ga:Zn = 2:3:1)", "defect": "one H in an oxygen vacancy", "method": "Plane-wave PAW DFT in VASP 6.6.1, with the potentials In_d, Ga_d_GW, Zn, O and H, at 450 eV, in a periodic amorphous cell of about 72 metal atoms, made self-consistent at the one k-point (¼, ¼, ¼). Each run begins with a rough one in PBEsol, which in a charged cell gives a BRMIX warning, as it starts from neutral atoms. Every run is a single point at a structure that r²SCAN relaxed in our DFT code, in a cell that a learned potential had quenched. A defect's structure is a minimum from a search about one site. It needn't be the lowest there, nor its charge the stable one. The cell has one defect for about 100 O, and a uniform background cancels any charge. Its O are matched to the perfect film's by the least movement, which also names any vacant site, and a distance from the defect is from the nearest of that site and its H. r²SCAN and LAK are meta-GGAs, and HSE06 is a screened hybrid. A shift is a core electron's binding energy, as XPS sees it, less its element's mean in the perfect cell. An initial-state shift has no hole, and is that of the depth of r²SCAN's 1s level, for the metals too. A shift with the hole comes from the cost in total energy of taking an electron from one atom's O 1s, In 3d, Ga 2p or Zn 2p shell and out of the cell, while the valence electrons relax, without spin, and the atoms and the other core electrons are held. That cost less the 1s level's depth is set against its mean over eight O, or two atoms of that metal, drawn at random from the perfect cell, and the difference is added to the initial-state shift. A defect's cell is aligned with the perfect one on the levels of the half of the atoms that lie furthest from the defect. The atoms described are any hydroxyl's O, the nearest metal to any H on metal and, where electrons are trapped, the nearby metal or pair of metals whose spheres gain most s electrons in r²SCAN. Beside an H, those must also match the metals that hold the electrons in our DFT code. If that leaves no O or no metal, the most changed one is added, which is that within 4 Å whose 1s level the defect moves most, up or down. In, Ga and Zn count as bonded to O within 2.65, 2.35 and 2.5 Å, and to H within 2.45, 2.2 and 2.25, and H to O within 1.3.", "film's_making": "The film is modelled by 8 cubic, periodic and stoichiometric cells of 174 atoms, with no surface and no hydrogen of their own. A learned potential cooled each from a melt, at 10 K/ps from 1,900 to 700 K, at no pressure. r²SCAN relaxed the cells to zero pressure, though a cube keeps a shear stress of about 1 GPa, and aged them: it put a vacancy (neutral, and +2) or a proton at each O, or a hydride beside each metal atom, relaxed, undid that and relaxed again, and kept any form that was over 0.04 eV lower with no O–O or metal–metal bond. A wider search can still find lower ones. A sputtered or ALD film isn't made so, and its structure may differ.", "known_errors": "An initial-state shift can have the wrong sign beside a defect: in our first 450 or so defects, r²SCAN's hole added 0.4 to 1.0 eV at a hydroxyl, and took 0.3 to 1.0 eV from a metal with trapped electrons, 0.2 ± 0.1 from a hydride's metal and 0.1 ± 0.2 from an O beside a vacancy. Beside a charged defect that was alone, with no free carriers, the shifts would be roughly 0.2 eV higher for each positive charge and lower for each negative one, which can be 100% of them, and that isn't added. The few drawn atoms leave the zero of the shifts with a hole unsure by about 0.04 eV, or 8% of a shift of 0.5 eV. In five defects' cells, a cutoff of 600 eV or four k-points moved r²SCAN's shifts by at most 0.01 eV, or 2% of their mean size. Between gases, such shifts were within about 5% of those of PySCF with all electrons, though each metal had only two or three gases. No larger cell was tried, and no second code has repeated a film.", "lab_check": "Against hydroxyls' measured O 1s shifts in eight crystalline hydroxides and oxyhydroxides, r²SCAN's were 14% (0.16 eV) off on average, mostly too small, which passes our bar of 25%. LAK's and HSE06's were 12% off. In amorphous InGaZnO₄, ZnGa₂O₄ and ZnAl₂O₄, seven separations of O 1s from a metal's line, less the same in that metal's own oxide, were 92% (0.23 eV) off in r²SCAN, which misses that bar, though the sources themselves scatter by 0.1 to 0.3 eV. The shifts of metal–metal bonds in GaSe and InSe had the right sign and were 33% too small, but are too few for a test. No shift at a vacancy or a hydride was checked.", "series": "XPS shifts: single H atoms in oxygen vacancies in amorphous In–Ga–Zn oxide (In:Ga:Zn = 2:3:1)", "cell": {"name": "cell 8, site 137", "atoms_with_no_defect": "In24 Ga36 Zn12 O102", "side_Å": 12.92, "film's_density_g/cm³": 5.81}, "charge": "−1", "hydrogen_is": "H on metal", "metals_about_the_vacant_site_in_the_perfect_film": "In2Ga2", "atoms_within_4_Å_of_the_defect_or_described_below,_by_their_numbers_in_this_cell,_xyz_in_Å": "the vacant site: 0.00 0.46 -0.21; H 173: 0.00 0.00 0.00; Ga 55: -1.01 -0.79 -0.99; In 9: 2.23 -0.36 0.24; O 148: -0.29 0.31 -2.52; O 112: 2.14 1.40 -0.95; Ga 26: 0.73 1.81 -2.12; O 77: -1.34 -2.16 0.66; O 76: 1.31 -1.48 1.78; O 78: -2.66 0.10 -0.78; O 150: 2.00 -1.76 -1.31; In 4: -2.62 1.78 0.71; O 136: -2.13 2.72 -1.14; O 152: -1.19 -2.38 -1.93; O 84: -1.24 2.65 1.95; In 1: 0.87 2.39 2.37; O 99: 2.74 1.45 1.61; Ga 52: -2.36 -1.52 2.07; Ga 49: 0.72 -0.79 3.34; O 123: 1.40 3.64 0.76; O 108: 0.31 3.61 -1.95; In 5: 0.42 -3.40 1.23; O 90: -3.17 0.11 1.92; Ga 38: 3.03 2.88 0.11; O 167: -1.10 -1.38 3.49; In 22: 2.33 -0.88 -3.28", "about_this_form": ["In r²SCAN this form's highest filled level lies over the conduction edge or within 0.3 eV of it, so in a larger cell the band may take its electrons.", "Its H is bonded as at charge +1, and metals nearby trap the two further electrons. Except in Ga-rich films with no In, such forms nearly always lie over their site's form at +1 in HSE06, even with the Fermi level at the conduction edge."], "atoms": [{"line": "O 1s of atom 99", "is": "the most changed O within 4 Å", "neighbours_(and_how_many_O_each_metal_has)": "Ga at 1.86 Å (4 O), Ga at 2.09 Å (6 O), In at 2.22 Å (5 O), In at 2.33 Å (5 O)", "from_the_defect_Å": 3.44, "in_the_perfect_film": "Ga at 1.84 Å (4 O), In at 2.10 Å (5 O), In at 2.18 Å (6 O)", "moved_from_there_Å": 0.59, "initial-state_shift_in_r²SCAN_eV": 0.3, "of_which_the_change_from_the_perfect_film_eV": 0.68, "shift_with_the_hole_eV": {"r²SCAN": 0.1, "LAK": 0.09, "HSE06": 0.11}}, {"line": "Ga 2p of atom 55", "is": "the nearest metal to an H on metal", "neighbours": "O at 1.86, 1.89, 2.01 and 2.17 Å; H at 1.62 Å; nearest metal In at 3.28 Å", "from_the_defect_Å": 1.62, "in_the_perfect_film": "O at 1.86, 1.87, 1.94, 2.03 and 2.09 Å; nearest metal In at 3.03 Å", "moved_from_there_Å": 0.21, "initial-state_shift_in_r²SCAN_eV": 0.33, "of_which_the_change_from_the_perfect_film_eV": 0.07, "shift_with_the_hole_eV": {"r²SCAN": 0.16, "LAK": 0.17, "HSE06": 0.15}}, {"line": "In 3d of atom 22", "is": "a metal with a share of the trapped electrons", "neighbours": "O at 2.17, 2.20 and 2.29 Å; nearest metal In at 2.92 Å", "from_the_defect_Å": 4.08, "in_the_perfect_film": "O at 2.08, 2.15, 2.16, 2.19, 2.39 and 2.47 Å; nearest metal Ga at 3.07 Å", "moved_from_there_Å": 0.41, "s_electrons_gained_in_r²SCAN": 0.29, "initial-state_shift_in_r²SCAN_eV": 0.11, "of_which_the_change_from_the_perfect_film_eV": -0.55, "shift_with_the_hole_eV": {"r²SCAN": -0.57, "LAK": -0.51, "HSE06": -0.63}}], "other_atoms_within_4_Å": {"columns": "the atom (and its neighbours), its distance from the defect in Å, its initial-state shift in r²SCAN, and the change in that from the perfect film, in eV", "rows": ["In 9 (5 O and 1 H, was 6 O) 2.27 0.30 0.54", "O 148 (InGa2, was In2Ga2) 2.33 0.50 0.04", "O 112 (In2Ga2) 2.45 0.20 0.66", "Ga 26 (4 O, was 5 O) 2.45 0.18 -0.23", "O 77 (In2Ga2) 2.63 0.22 -0.09", "O 76 (In2Ga) 2.66 0.32 0.24", "O 78 (InGa2) 2.75 0.22 0.33", "O 150 (In2Ga) 2.97 0.06 -0.24", "In 4 (5 O) 3.08 0.44 0.33", "O 136 (InGa2) 3.25 0.39 0.20", "O 152 (InGa2) 3.29 0.05 -0.13", "O 84 (In3) 3.31 -0.32 0.09", "In 1 (5 O) 3.33 -0.03 0.30", "Ga 52 (4 O) 3.49 0.17 -0.08", "Ga 49 (4 O) 3.51 0.37 0.06", "O 123 (InGa2) 3.61 -0.64 -0.01", "O 108 (Ga3) 3.62 0.35 -0.32", "In 5 (5 O) 3.64 0.25 0.06", "O 90 (In2Ga) 3.71 0.01 0.02", "Ga 38 (6 O, was 5 O) 3.89 0.33 0.57", "O 167 (Ga2Zn2) 3.91 0.69 0.05"]}, "initial-state_shifts_in_r²SCAN_of_the_cell's_101_O": {"mean_change_from_the_perfect_film_of_the_14_within_4_Å_eV": 0.11, "greatest_eV": {"here": 0.92, "at_the_same_sites_in_the_perfect_film": 0.98}, "number_over_+0.8_eV": {"here": 1, "at_the_same_sites_in_the_perfect_film": 3}}, "rough_addition_to_the_shifts_beside_the_defect_if_it_were_alone,_with_no_background_or_free_carriers,_as_a_point_charge_in_the_film's_calculated_static_permittivity_eV": -0.2, "mean_seconds_for_one_hole_on_16_vCPUs,_with_the_last_two_starting_from_r²SCAN's_orbitals": {"the start in PBEsol": 314, "r²SCAN": 455, "LAK": 581, "HSE06": 3222}, "run_times": ["r²SCAN ground state, with core levels and field gradients, in VASP, 2 runs (174 atoms): 683 to 685 s each on 16 vCPUs (AMD EPYC, Intel Xeon).", "single points with a core hole in r²SCAN, then LAK, then HSE06, in VASP, 3 runs (174 atoms): 3,651 to 5,438 s each on 16 vCPUs (AMD EPYC, Intel Xeon).", "LAK ground state, with core levels and field gradients, in VASP (174 atoms): 756 s on 16 vCPUs (Intel Xeon).", "HSE06 ground state, with core levels and field gradients, in VASP (174 atoms): 3,693 s on 16 vCPUs (Intel Xeon)."]}